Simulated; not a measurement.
{"formula": "Mn2SiSe4", "space_group": "Pnma", "property": "phonon spectrum", "method": {"name": "harmonic phonons by finite displacements in r²SCAN", "program": "The DFT code for the forces and phonopy 4.13 for the interpolation, with our own scripts for the force constants and sums", "known_error": "In our tests of r²SCAN on magnetic insulators, mostly with a U, the highest optical frequency at Γ, without any longitudinal shift, was typically 1% from the measured one and at worst 35% (17 crystals), and the entropy, which lacks the spins' part, up to 22% too low (4)."}, "notes": ["The force constants are from frozen waves at 8 distinct wavevectors, on a superlattice that is at least 12 Å across.", "The LO–TO splitting is from Born charges and ε∞ found by perturbation theory with PBEsol+U, on the crystal as relaxed in PBEsol+U, with a U of 3.9 eV on Mn, so the longitudinal modes and the highest frequency are less sure than the rest.", "The optical frequencies at Γ are without the shift of the longitudinal modes.", "The sums over the modes are given whether or not the crystal survives to each temperature, and leave out anharmonicity, thermal expansion and the spins' part.", "An instability between the calculated wavevectors could be missed, as could a weak one to a uniform strain.", "The Debye temperature is that of a Debye spectrum with the same mean frequency, and can lie far from the usual one, which rests on the sound waves.", "The dispersion's lines are in the reciprocal axes of the conventional cell, and run from Γ up to the wave that doubles the primitive cell. A point with * is interpolated, which is least sure for the lowest branches, and can make a real mode imaginary. At ζ = 0 the longitudinal modes have their shift for that direction.", "Wavevectors q are in the reciprocal axes of the conventional cell.", "The remaining notes are on the crystal's structure and ground state.", "r²SCAN can choose the wrong magnetic order, or give one to a crystal that really has none."], "caution": "The crystal's structure or ground state is in some doubt; see the notes after the results.", "values": {"has_imaginary_modes": false, "highest_frequency_cm-1": 455, "optical_frequencies_at_gamma_cm-1": [41, 48, 54, 58, 58, 60, 70, 71, 74, 79, 80, 82, 83, 84, 88, 95, 96, 97, 97, 98, 99, 101, 103, 108, 108, 109, 111, 114, 116, 119, 124, 124, 125, 127, 134, 134, 136, 141, 143, 144, 150, 154, 154, 156, 157, 157, 157, 160, 160, 161, 163, 165, 165, 165, 173, 173, 174, 178, 183, 184, 190, 196, 200, 204, 207, 224, 224, 226, 227, 383, 385, 387, 389, 392, 396, 401, 415, 428, 431, 435, 443], "highest_longitudinal_frequency_at_gamma_cm-1": 454, "frequencies_at_zone_boundary_cm-1": {"q = (1/2, 0, 0)": [27, 27, 27, 27, 50, 50, 57, 57, 65, 65, 72, 72, 77, 77, 80, 80, 92, 92, 92, 92, 93, 93, 96, 96, 108, 108, 109, 109, 110, 110, 112, 112, 122, 122, 124, 124, 131, 131, 140, 140, 145, 145, 146, 146, 150, 150, 157, 157, 159, 159, 160, 160, 164, 164, 165, 165, 170, 170, 174, 174, 186, 186, 194, 194, 198, 198, 204, 204, 225, 225, 226, 226, 384, 384, 388, 388, 394, 394, 415, 415, 430, 430, 439, 439], "q = (0, 1/2, 0)": [45, 45, 46, 46, 56, 56, 60, 60, 64, 64, 76, 76, 78, 78, 86, 86, 86, 86, 97, 97, 98, 98, 105, 105, 106, 106, 108, 108, 116, 116, 118, 118, 125, 125, 126, 126, 130, 130, 131, 131, 139, 139, 147, 147, 147, 147, 152, 152, 157, 157, 158, 158, 160, 160, 166, 166, 169, 169, 172, 172, 187, 187, 193, 193, 200, 200, 204, 204, 224, 224, 226, 226, 385, 385, 387, 387, 401, 401, 406, 406, 431, 431, 433, 433], "q = (1/2, 0, 1/2)": [46, 46, 58, 58, 59, 59, 66, 66, 66, 66, 68, 68, 70, 70, 88, 88, 91, 91, 91, 91, 96, 96, 97, 97, 103, 103, 112, 112, 117, 117, 120, 120, 123, 123, 127, 127, 128, 128, 134, 134, 136, 136, 142, 142, 148, 148, 152, 152, 152, 152, 162, 162, 166, 166, 170, 170, 171, 171, 172, 172, 177, 177, 184, 184, 184, 184, 206, 206, 233, 233, 233, 233, 390, 390, 396, 396, 397, 397, 404, 404, 441, 441, 453, 453], "q = (0, 0, 1/2)": [46, 46, 55, 55, 55, 55, 64, 64, 68, 68, 70, 70, 73, 73, 83, 83, 86, 86, 95, 95, 97, 97, 101, 101, 102, 102, 114, 114, 119, 119, 119, 119, 122, 122, 127, 127, 128, 128, 135, 135, 137, 137, 140, 140, 145, 145, 154, 154, 158, 158, 159, 159, 161, 161, 171, 171, 172, 172, 174, 174, 178, 178, 179, 179, 187, 187, 207, 207, 232, 232, 234, 234, 390, 390, 396, 396, 396, 396, 405, 405, 440, 440, 455, 455], "q = (1/2, 1/2, 0)": [46, 46, 46, 46, 53, 53, 53, 53, 75, 75, 75, 75, 83, 83, 83, 83, 88, 88, 88, 88, 101, 101, 101, 101, 108, 108, 108, 108, 118, 118, 118, 118, 126, 126, 126, 126, 132, 132, 132, 132, 142, 142, 142, 142, 149, 149, 149, 149, 157, 157, 157, 157, 165, 165, 165, 165, 169, 169, 169, 169, 189, 189, 189, 189, 202, 202, 202, 202, 225, 225, 225, 225, 386, 386, 386, 386, 404, 404, 404, 404, 432, 432, 432, 432], "q = (1/2, 1/2, 1/2)": [57, 57, 57, 57, 67, 67, 67, 67, 72, 72, 72, 72, 79, 79, 79, 79, 88, 88, 88, 88, 94, 94, 94, 94, 110, 110, 110, 110, 123, 123, 123, 123, 128, 128, 128, 128, 133, 133, 133, 133, 140, 140, 140, 140, 149, 149, 149, 149, 159, 159, 159, 159, 164, 164, 164, 164, 169, 169, 169, 169, 185, 185, 185, 185, 189, 189, 189, 189, 232, 232, 232, 232, 396, 396, 396, 396, 397, 397, 397, 397, 442, 442, 442, 442], "q = (0, 1/2, 1/2)": [58, 58, 62, 62, 65, 65, 66, 66, 71, 71, 73, 73, 75, 75, 83, 83, 83, 83, 88, 88, 92, 92, 99, 99, 105, 105, 116, 116, 120, 120, 125, 125, 126, 126, 131, 131, 132, 132, 134, 134, 139, 139, 142, 142, 148, 148, 150, 150, 157, 157, 161, 161, 163, 163, 164, 164, 167, 167, 173, 173, 181, 181, 186, 186, 187, 187, 191, 191, 231, 231, 233, 233, 394, 394, 396, 396, 398, 398, 400, 400, 440, 440, 444, 444]}, "dispersion_cm-1": {"(ζ, 0, 0)": {"ζ = 0": [0, 0, 0, 41, 48, 54, 58, 58, 60, 70, 71, 74, 79, 80, 82, 83, 84, 88, 95, 95, 97, 97, 98, 101, 101, 103, 108, 108, 109, 111, 114, 116, 119, 124, 124, 125, 129, 134, 134, 136, 141, 143, 148, 150, 154, 154, 156, 157, 157, 157, 160, 161, 163, 165, 165, 165, 169, 173, 174, 178, 183, 184, 187, 196, 197, 200, 204, 207, 224, 224, 225, 227, 383, 385, 387, 389, 392, 396, 413, 415, 428, 431, 435, 443], "ζ = 1/4*": [14, 14, 26, 37, 40, 55, 58, 60, 68, 69, 70, 71, 75, 76, 83, 86, 87, 88, 92, 95, 95, 96, 97, 97, 104, 106, 108, 109, 109, 112, 115, 117, 117, 118, 126, 127, 130, 134, 136, 139, 141, 142, 148, 150, 151, 152, 157, 157, 157, 159, 159, 161, 164, 165, 165, 165, 169, 173, 174, 174, 184, 187, 189, 196, 197, 199, 204, 206, 224, 225, 225, 227, 383, 385, 387, 389, 393, 396, 414, 415, 429, 431, 436, 442], "ζ = 1/2": [27, 27, 27, 27, 50, 50, 57, 57, 65, 65, 72, 72, 77, 77, 80, 80, 92, 92, 92, 92, 93, 93, 96, 96, 108, 108, 109, 109, 110, 110, 112, 112, 122, 122, 124, 124, 131, 131, 140, 140, 145, 145, 146, 146, 150, 150, 157, 157, 159, 159, 160, 160, 164, 164, 165, 165, 170, 170, 174, 174, 186, 186, 194, 194, 198, 198, 204, 204, 225, 225, 226, 226, 384, 384, 388, 388, 394, 394, 415, 415, 430, 430, 439, 439]}, "(0, ζ, 0)": {"ζ = 0": [0, 0, 0, 41, 48, 54, 58, 59, 60, 70, 71, 74, 79, 82, 83, 84, 85, 88, 95, 95, 97, 97, 98, 99, 101, 103, 108, 108, 109, 111, 114, 116, 119, 124, 124, 126, 127, 134, 136, 139, 141, 143, 144, 150, 154, 154, 156, 157, 157, 160, 160, 161, 162, 163, 165, 165, 170, 173, 173, 178, 183, 184, 190, 195, 196, 200, 204, 207, 224, 224, 225, 227, 385, 387, 389, 392, 396, 399, 401, 415, 428, 431, 435, 443], "ζ = 1/4*": [23, 24, 43, 49, 51, 56, 57, 60, 64, 67, 71, 72, 75, 82, 84, 85, 90, 90, 91, 93, 93, 101, 102, 104, 106, 107, 107, 108, 110, 113, 118, 118, 120, 121, 126, 126, 128, 132, 133, 136, 141, 145, 145, 147, 149, 153, 153, 155, 156, 158, 158, 160, 161, 161, 164, 168, 168, 171, 172, 177, 183, 187, 191, 194, 196, 201, 203, 206, 224, 224, 226, 227, 385, 386, 386, 391, 400, 400, 401, 411, 429, 431, 433, 439], "ζ = 1/2": [45, 45, 46, 46, 56, 56, 60, 60, 64, 64, 76, 76, 78, 78, 86, 86, 86, 86, 97, 97, 98, 98, 105, 105, 106, 106, 108, 108, 116, 116, 118, 118, 125, 125, 126, 126, 130, 130, 131, 131, 139, 139, 147, 147, 147, 147, 152, 152, 157, 157, 158, 158, 160, 160, 166, 166, 169, 169, 172, 172, 187, 187, 193, 193, 200, 200, 204, 204, 224, 224, 226, 226, 385, 385, 387, 387, 401, 401, 406, 406, 431, 431, 433, 433]}, "(0, 0, ζ)": {"ζ = 0": [0, 0, 0, 41, 48, 54, 58, 58, 60, 70, 71, 74, 79, 80, 82, 83, 84, 88, 95, 96, 97, 97, 98, 99, 101, 103, 108, 108, 109, 111, 114, 116, 119, 124, 124, 125, 127, 134, 134, 136, 142, 143, 144, 154, 154, 156, 157, 157, 157, 160, 160, 161, 163, 163, 165, 165, 168, 173, 173, 174, 183, 183, 185, 190, 196, 200, 207, 210, 224, 224, 225, 235, 383, 385, 387, 389, 392, 396, 401, 416, 428, 435, 443, 454], "ζ = 1/4*": [29, 30, 44, 56, 58, 58, 59, 60, 65, 66, 69, 72, 77, 78, 78, 80, 89, 91, 94, 94, 96, 96, 97, 98, 102, 103, 105, 109, 111, 113, 115, 118, 119, 120, 124, 126, 129, 134, 137, 139, 141, 144, 145, 145, 151, 151, 152, 152, 156, 158, 161, 162, 166, 166, 168, 171, 172, 172, 173, 175, 175, 176, 178, 183, 195, 198, 200, 208, 228, 230, 231, 235, 385, 390, 391, 392, 394, 398, 401, 411, 435, 438, 449, 455], "ζ = 1/2": [46, 46, 55, 55, 55, 55, 64, 64, 68, 68, 70, 70, 73, 73, 83, 83, 86, 86, 95, 95, 97, 97, 101, 101, 102, 102, 114, 114, 119, 119, 119, 119, 122, 122, 127, 127, 128, 128, 135, 135, 137, 137, 140, 140, 145, 145, 154, 154, 158, 158, 159, 159, 161, 161, 171, 171, 172, 172, 174, 174, 178, 178, 179, 179, 187, 187, 207, 207, 232, 232, 234, 234, 390, 390, 396, 396, 396, 396, 405, 405, 440, 440, 455, 455]}}, "density_of_states": {"bin_width_cm-1": 25, "percent_of_modes": [0, 3, 12, 13, 14, 13, 17, 8, 2, 4, 0, 0, 0, 0, 0, 7, 3, 4, 0]}, "mean_frequency_cm-1": 169, "mean_frequency_by_element_cm-1": {"Mn": 129, "Si": 357, "Se": 142}, "debye_temperature_of_the_mean_frequency_K": 325, "widest_gap_cm-1": 148, "branch_groups": [{"branches": 68, "range_cm-1": [0, 210], "kinetic_energy_percent": {"Se": 62, "Mn": 35}}, {"branches": 4, "range_cm-1": [223, 235], "kinetic_energy_percent": {"Se": 95}}, {"branches": 8, "range_cm-1": [383, 416], "kinetic_energy_percent": {"Si": 81, "Se": 18}}, {"branches": 4, "range_cm-1": [428, 455], "kinetic_energy_percent": {"Si": 85, "Se": 14}}], "zero_point_energy_meV_per_atom": 31.5, "vibrational_free_energy_meV_per_atom": {"50 K": 31, "100 K": 26, "200 K": 5, "298 K": -26, "600 K": -166, "1000 K": -410}, "vibrational_entropy_J_per_K_mol_atoms": {"50 K": 4.4, "100 K": 13.1, "200 K": 26.4, "298 K": 35.4, "600 K": 52.1, "1000 K": 64.7}, "isochoric_heat_capacity_J_per_K_mol_atoms": {"50 K": 8.6, "100 K": 16.3, "200 K": 21.5, "298 K": 23.2, "600 K": 24.5, "1000 K": 24.8}, "isochoric_specific_heat_at_298_K_J_per_g_K": 0.358, "mean_on_site_force_constant_N_per_m": {"Mn": 62, "Si": 234, "Se": 120}, "rms_displacement_along_one_axis_at_298_K_Å": {"Mn": 0.122, "Si": 0.094, "Se": 0.1}, "rms_displacement_along_one_axis_at_0_K_Å": {"Mn": 0.054, "Si": 0.049, "Se": 0.044}, "rms_displacement_by_axis_at_298_K_Å": {"Mn": {"a": 0.122, "b": 0.124, "c": 0.12}, "Si": {"a": 0.097, "b": 0.099, "c": 0.084}, "Se": {"a": 0.103, "b": 0.104, "c": 0.094}}}, "structure": {"cell": {"a": 13.281, "b": 7.755, "c": 6.238}, "sites": [["Mn", "4a", 0, 0, 0], ["Mn", "4c", 0.2313, 0.25, 0.4926], ["Si", "4c", 0.4114, 0.25, 0.9058], ["Se", "4c", 0.0696, 0.25, 0.7421], ["Se", "4c", 0.4077, 0.25, 0.2673], ["Se", "8d", 0.1679, 0.5191, 0.2493]], "relaxed_in": "r²SCAN", "starting_structure": "a calculated one from the Materials Project"}, "ground_state": {"method": "r²SCAN", "program": "dft", "energy_above_hull_meV_per_atom": 7, "magnetic_order": "antiferromagnetic"}, "notes_on_the_results": {"notes": ["The zone's boundary is listed only where a wave doubles the cell. The softest mode there has 69% of its kinetic energy on Se and 26% on Mn, and moves the atoms mostly along b.", "The forces are those of its calculated antiferromagnetic order at 0 K.", "The remaining notes are on the crystal's structure and ground state.", "Without a U, the gap in r²SCAN of a compound with moments on an open d shell can be several times too narrow."]}, "run_times": {"this_property": ["r²SCAN single point, 115 runs (spin-polarised): from 82 s (28 atoms, 48 k-points) to 6.5 min (56 atoms, 24 k-points) on 16 vCPUs (AMD EPYC), summing to 5.9 h.", "PBEsol+U single point (28 atoms, 18 k-points, spin-polarised): 45 s on 4 vCPUs (AMD EPYC).", "PBEsol+U single point (28 atoms, 72 k-points, spin-polarised): 40 s on 16 vCPUs (AMD EPYC).", "PBEsol+U relaxation (28 atoms, 18 k-points, spin-polarised, 5 steps): 51 s on 16 vCPUs (AMD EPYC).", "PBEsol+U single point with band energies, 2 runs (28 atoms, 72 k-points, spin-polarised): 43 s (bands at 5 k-points) and 75 s (bands at 42 k-points) on 16 vCPUs (AMD EPYC).", "PBEsol+U DFPT permittivity and Born charges with their ground state (28 atoms, 40 k-points, 192-point k-mesh for the field's response in a reduced basis, spin-polarised): 16 min on 32 vCPUs (AMD EPYC).", "phonopy, phonon spectrum and thermal properties from given force constants (28 atoms): 9 s on 4 vCPUs (Intel Xeon).", "phonopy, phonon density of states from given force constants (28 atoms): 2 s on 4 vCPUs (Intel Xeon).", "phonopy, phonon dispersion from given force constants (28 atoms): 3 s on 4 vCPUs (Intel Xeon).", "Together these used 103 vCPU-hours."]}}